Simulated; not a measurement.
{"formula": "Pm2O3", "space_group": "P-3m1", "property": "Seebeck coefficient against doping and temperature", "of": {"carriers": "holes"}, "method": {"name": "Boltzmann equation at a constant relaxation time, on HSE06's bands without spin–orbit coupling, as our own script fitted them to its levels and r²SCAN's", "program": "Our DFT code and BoltzTraP2 26.3.1", "known_error": "In our only tests with gaps over 1 eV in r²SCAN, on three oxides and TiCoSb, whose gaps reach 2.2 eV, it fell short of all 14 measured coefficients, typically by a third. Those tests were with spin–orbit coupling."}, "notes": ["BoltzTraP2 interpolated the bands from 148 k-points that symmetry leaves distinct, and misses further points near the edges by about 2 meV.", "Each mass is that of one parabolic band with as many holes and the same conductivity or Seebeck coefficient.", "The values without an axis are for grains of all orientations side by side.", "While one sign of carrier conducts, the coefficient depends on how the relaxation time changes with energy, and not on its length. The second set of values has scattering in proportion to the density of states, which in doped crystals missed measurements by more, nearly always falling short, and sometimes had the wrong sign.", "Doping only moves the Fermi level in the static crystal's bands, which is crude at 10²¹ per cm³. Phonon drag and polarons are left out, and whether the crystal can be so doped or so heated isn't calculated.", "The remaining notes are on the crystal's structure and ground state.", "A real form can lie above another if it is made at high pressure or temperature. DFT can also misrank two forms, as r²SCAN puts rutile above anatase, and hcp Co above bcc.", "Pm is calculated as trivalent, with its 4f electrons held in the core, so their moment and levels are left out. Its PAW file is pslibrary's, regenerated with an added f projector that was set by agreement with VASP.", "The gap in r²SCAN is usually too narrow, but the 4f levels that are left out, above all Pr's and Tb's, can really lie inside a wide gap, and make the real one narrower still."], "caution": "Some of these results are doubtful; see the notes after them.", "structure": {"cell": {"a": 3.812, "c": 5.983}, "sites": [["Pm", "2d", "1/3", "2/3", 0.2481], ["O", "1a", 0, 0, 0], ["O", "2d", "1/3", "2/3", 0.6455]], "relaxed_in": "r²SCAN", "starting_structure": "a calculated one from the Materials Project"}, "values": {"net_doping_per_cm3": [1e+18, 1e+19, 1e+20, 1e+21], "seebeck_coefficient_microvolt_per_K": {"300 K": [578, 384, 221, 128], "600 K": [779, 581, 389, 224], "900 K": [864, 666, 469, 281]}, "seebeck_coefficient_with_scattering_by_density_of_states_microvolt_per_K": {"300 K": [460, 265, 91, 9], "600 K": [612, 414, 222, 73], "900 K": [711, 513, 317, 143]}, "seebeck_coefficient_by_axis_microvolt_per_K": {"a": {"300 K": [604, 410, 249, 142], "600 K": [794, 596, 402, 226], "900 K": [867, 668, 471, 280]}, "c": {"300 K": [556, 362, 194, 107], "600 K": [760, 562, 372, 220], "900 K": [860, 662, 466, 282]}}, "conductivity_over_relaxation_time_1e18_per_ohm_m_s": {"300 K": [0.019, 0.19, 1.7, 13], "600 K": [0.012, 0.12, 1.2, 10], "900 K": [0.0093, 0.093, 0.92, 8.7]}, "conductivity_over_relaxation_time_by_axis_1e18_per_ohm_m_s": {"a": {"300 K": [0.013, 0.13, 1.3, 12], "600 K": [0.01, 0.1, 1.0, 9.3], "900 K": [0.0082, 0.082, 0.81, 7.8]}, "c": {"300 K": [0.031, 0.3, 2.6, 15], "600 K": [0.016, 0.15, 1.5, 12], "900 K": [0.011, 0.11, 1.1, 11]}}, "fermi_level_below_the_valence_band_top_eV": {"300 K": [-0.1, -0.04, 0.03, 0.12], "600 K": [-0.3, -0.18, -0.06, 0.07], "900 K": [-0.54, -0.36, -0.18, 0.01]}, "conductivity_mass_in_electron_masses": {"300 K": [1.5, 1.5, 1.7, 2.2], "600 K": [2.4, 2.4, 2.4, 2.8], "900 K": [3.0, 3.0, 3.1, 3.2]}, "seebeck_mass_in_electron_masses": {"300 K": [1.9, 2.0, 2.5, 4.9], "600 K": [4.6, 4.6, 4.8, 5.9], "900 K": [5.9, 5.9, 5.9, 6.3]}, "highest_power_factor_over_relaxation_time_1e10_W_per_m_K2_s": {"300 K": 21, "600 K": 51, "900 K": 69}, "doping_at_that_power_factor_per_cm3": {"300 K": 1e+21, "600 K": 1e+21, "900 K": 1e+21}, "seebeck_coefficient_at_that_power_factor_microvolt_per_K": {"300 K": 128, "600 K": 224, "900 K": 281}, "gap_of_these_bands_eV": 5.34}, "ground_state": {"method": "r²SCAN", "program": "our DFT code", "energy_above_hull_meV_per_atom": 11, "magnetic_order_without_4f_moments": "none"}, "notes_on_the_results": {"notes": ["The bands are r²SCAN's, corrected by a fit to HSE06's own levels at 65 k-points. Near the edges the fit misses a point that is left out of it by about 4 meV, on average.", "The bands have a gap of 5.34 eV, against a gap of 4.33 eV in r²SCAN. The 4f electrons of Pm are held in the core. That leaves out their moments, which would scatter the carriers, and their levels, which may lie in the gap and trap them.", "Within 0.3 eV of their top, the valence bands have maxima at Γ (one valley) and at a point near k = (0.2, 0.14, 0.45) (6 valleys, 0.26 eV lower). Here k is in the reciprocal axes of the conventional cell. Valleys with a barrier of under 15 meV between them count as one.", "These bands leave out spin–orbit coupling, which our DFT code can't give with the PAW files that we made to hold 4f in the core. It would change the coefficient wherever it splits or moves a band's edge. In VASP's r²SCAN, the bands have a gap of 4.32 eV with it, and a gap of 4.33 eV without.", "The highest power factor is sought among the dopings of 10¹⁷ to 10²¹ per cm³ that give the coefficient the carriers' own sign, and leave the Fermi level within 0.5 eV of the gap. At 300, 600 and 900 K it is still rising at one of those limits.", "The remaining notes are on the crystal's structure and ground state.", "The crystal lies 11 meV per atom above another structure of this formula, one from the Materials Project in space group Ia-3."]}, "run_times": {"this_property": ["Our DFT code, r²SCAN single point with band energies, 4 runs (5 atoms, 144 k-points): from 6 s (bands at 17 k-points) to 8 s (bands at 97 k-points) on 4 vCPUs (Intel Xeon), summing to 27 s.", "Gaussian-process model of a hybrid's correction to the bands, 3 runs: 2 s each on 4 vCPUs (AMD EPYC), summing to 6 s.", "Our DFT code, HSE06 single point with band energies, 2 runs (5 atoms, 100 k-points, light settings): 40 s (bands at 20 k-points) and 77 s (bands at 28 k-points) on 16 vCPUs.", "BoltzTraP2, band interpolation and Boltzmann transport (5 atoms, 7 bands, 148 irreducible k-points): 8 s on 4 vCPUs (AMD EPYC).", "BoltzTraP2, band interpolation and search for valleys (5 atoms, 7 bands, 148 irreducible k-points): 4 s on 4 vCPUs (AMD EPYC).", "Together these used 34 vCPU-minutes."]}}